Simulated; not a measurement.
{"formula": "Sc2AgAl", "space_group": "P4/mmm", "property": "electron–phonon coupling and superconductivity", "method": {"name": "An attempt at harmonic phonons and their coupling to the electrons by linear response in r²SCAN, without spin–orbit coupling", "program": "dft", "known_error": "In our tests, several metals that have been made had an imaginary phonon in PBEsol, and of the 48 that didn't, three had one in r²SCAN."}, "values": {"electron_phonon_coupling_lambda": null, "superconducting_temperature_K": null}, "structure": {"cell": {"a": 3.324, "c": 7.136}, "sites": [["Sc", "2g", 0, 0, 0.2485], ["Ag", "1c", 0.5, 0.5, 0], ["Al", "1d", 0.5, 0.5, 0.5]], "relaxed_in": "r²SCAN", "starting_structure": "a calculated one from the Alexandria database"}, "ground_state": {"method": "r²SCAN", "program": "dft", "energy_above_hull_meV_per_atom": 2, "magnetic_order": "none"}, "notes_on_the_results": {"notes": ["No value is given. In r²SCAN it has an imaginary harmonic phonon, of 5.7i meV at q = (0.5, 0, 0) in the reciprocal axes of the cell that is given. The crystal may distort, or be held by its atoms' own motion, or the functional may be wrong. In that phonon, Al has 41% of the atoms' mean square displacement, Sc 34% and Ag 25%. That displacement is 66% in the plane of a and b and 34% along c. Of the mean square motion between Al and its nearest neighbours (Sc), 2% is along the bonds and the rest across them."]}, "run_times": {"this_property": ["r²SCAN single point (4 atoms, 128 k-points): 4 s on 4 vCPUs (Intel Xeon).", "r²SCAN relaxation (4 atoms, 486 k-points, 5 steps): 9 s on 4 vCPUs (Intel Xeon).", "r²SCAN relaxation (4 atoms, 2,700 k-points, 4 steps): 8 s on 16 vCPUs (Intel Xeon).", "r²SCAN DFPT electron–phonon coupling with its ground state, Boltzmann resistivity and Eliashberg equations, stopped early after an imaginary phonon (4 atoms, 432 k-points, 16-point q-mesh): 61 s on 16 vCPUs (Intel Xeon).", "Together these used 19 vCPU-minutes."]}}